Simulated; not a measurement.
{"formula": "Sr4ZnTi3O12", "space_group": "Im-3m", "property": "plasma frequency and Fermi velocity", "method": {"name": "r²SCAN", "program": "The DFT code and BoltzTraP2 26.3.1", "known_error": "In our tests on 28 metals, its plasma frequencies missed the measured ones by 13% in the median and were mostly too high, most of all in the magnets Fe and FeSn, at 1.7 and 2.6 times the measured."}, "notes": ["BoltzTraP2 interpolated the bands from 4047 irreducible k-points. The sums over the Fermi surface are at 300 K, without spin–orbit coupling. The plasma frequency is Drude's, unscreened. All electrons are taken to have one mean free path λ, which isn't calculated. Correlations that make electrons heavier are left out.", "These are the figures of the magnetic order that is given, and can change much with that order.", "The remaining notes are on the crystal's structure and ground state.", "r²SCAN can give a metal moments that are too large, or that the real one lacks, and can choose the wrong order."], "caution": "The crystal's structure or ground state is in some doubt; see the notes after the results.", "values": {"plasma_frequency_eV": 2.23, "rms_fermi_velocity_1e5_m_per_s": 2.67, "resistivity_times_mean_free_path_1e-16_ohm_m2": 29.2, "spin_polarisation_of_current_percent": -98}, "structure": {"cell": {"a": 7.841}, "sites": [["Sr", "8c", 0.25, 0.25, 0.25], ["Zn", "2a", 0, 0, 0], ["Ti", "6b", 0, 0.5, 0.5], ["O", "12d", 0.25, 0, 0.5], ["O", "12e", 0.2567, 0, 0]], "relaxed_in": "r²SCAN", "starting_structure": "a calculated one from the Alexandria database"}, "ground_state": {"method": "r²SCAN", "program": "dft", "energy_above_hull_meV_per_atom": 78, "magnetic_order": "ferromagnetic"}, "notes_on_the_results": {"notes": ["The mean plasma frequency is 0.24 eV for the majority spin and 2.22 eV for the minority spin, which add in squares. In these sums the two spins have 0.02 and 0.30 states per eV and atom, with root-mean-square velocities of 1.21 and 2.73 × 10⁵ m/s. With one relaxation time, the current's spin polarisation is 98%, in favour of the minority spin.", "The remaining notes are on the crystal's structure and ground state.", "Its largest moments lie on anions, and r²SCAN could have missed a gap that needs a distortion, or an order of the orbitals or charges.", "The ground state's Fermi level lies about 0.6 eV below a gap of about 2.5 eV, with 2 holes between them for every 20 atoms. The crystal's carriers and moments are those of holes in its anions' p bands. A functional without exact exchange spreads such holes too far, and so can a hybrid on the same symmetric structure. A real crystal would probably trap them, on single anions or in bonds between two, and not be a magnetic metal."]}, "run_times": {"this_property": ["r²SCAN single point with band energies, 23 runs (20 atoms, 8×8×8 k-mesh, spin-polarised): from 9 s (bands at 20 k-points) to 2.6 min (bands at 320 k-points) on 16 vCPUs, summing to 20 min.", "BoltzTraP2, band interpolation and Boltzmann transport, 6 runs (20 atoms): from 4 s (14 bands, 104 irreducible k-points) to 43 s (14 bands, 1,540 irreducible k-points) on 4 vCPUs (AMD EPYC), summing to 73 s.", "BoltzTraP2, band interpolation and Boltzmann transport (20 atoms, 14 bands, 4,047 irreducible k-points): 3.7 min on 32 vCPUs (AMD EPYC).", "Together these used 7.3 vCPU-hours."]}}